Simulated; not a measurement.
{"formula": "Y2Ru5Ga9", "space_group": "I4/mmm", "property": "Bader charges", "method": {"name": "r²SCAN, with Bader's analysis of the density", "program": "our DFT code", "known_error": "In our tests on over 100 crystals, our DFT code's and VASP's mean charges of an element differed by 0.01 e in the median, and by about 0.3 e at most, in perchlorates, where our DFT code's match a calculation with all the electrons."}, "notes": ["Sites are numbered by element in the order of the structure's list, and are given only where an element's atoms differ by 0.05 e or more.", "A Bader charge is not an oxidation state: in a salt it's usually smaller, and in an alloy it also counts how the atoms share the space.", "Our own script averages the atoms' charges, and gives any maximum of the density on a bond between two like atoms of a non-metal or metalloid to those atoms.", "Electrons between the atoms, as in an electride, count as an atom's unless the density has a maximum there."], "values": {"mean_charges_e": {"Y": 1.63, "Ru": -0.76, "Ga": 0.06}, "charges_of_unlike_sites_e": {"Ru1": -1.1, "Ru2": -0.78, "Ru3": -0.56, "Ga1": -0.06, "Ga2": 0.07}, "mean_basin_volumes_Å3": {"Y": 14.6, "Ru": 18.5, "Ga": 14.4}}, "structure": {"cell": {"a": 6.128, "c": 13.409}, "sites": [["Y", "4c", 0, 0.5, 0], ["Ru", "2a", 0, 0, 0], ["Ru", "4d", 0, 0.5, 0.25], ["Ru", "4e", 0, 0, 0.3203], ["Ga", "2b", 0, 0, 0.5], ["Ga", "16m", 0.209, 0.209, 0.1493]], "relaxed_in": "r²SCAN", "starting_structure": "a calculated one, made by putting other elements into a structure from the Materials Project or the Crystallography Open Database and relaxing it with the learned potential PET-OMat"}, "ground_state": {"method": "r²SCAN", "program": "our DFT code", "energy_above_hull_meV_per_atom": 0, "magnetic_order": "none"}, "run_times": {"this_property": ["Our DFT code, r²SCAN single point with Bader charges (16 atoms, 392 k-points): 62 s on 4 vCPUs (AMD EPYC)."]}}